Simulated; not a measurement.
{"material": "amorphous Al₁O₀.₆N₀.₆ on Si₃Ge", "family": "amorphous insulators on silicon, germanium and other cubic channels", "design": {"channel": "Si3Ge", "host": "Al", "guest": "Al", "share": 0.5, "nitrogen": 0.5}, "what": "one periodic stack of amorphous Al₁O₀.₆N₀.₆ and Si₃Ge(001), with two interfaces", "formula": "Al71Ge24N49O49Si64", "method": "A stack is periodic, with two abrupt interfaces on Si₃Ge(001), and has no native oxide, interlayer, hydrogen or fixed charge. The insulator has just enough extra anions to take the electrons of the faces' cut bonds. The channel is an unstrained, ordered cell of eight atoms, and not a random alloy. The insulator was melted and quenched between the faces by the learned potential PET-MAD, with every mass set to 25 u, under restraints that keep the channel whole, its back bonds free of anions, the anions apart and the film unpolarised. Then r²SCAN relaxed it for up to about eight steps at one k-point, with the channel's inner planes held, and lined up the two sides by the potentials at their atoms. The insulator's edges are medians over 6 cells of the glass alone, which PET-MAD quenched and r²SCAN relaxed. They are from PBE0 with 1/ε∞ of exact exchange, in one snapshot of PET-MAD's zero-point and 300 K vibrations. The channel's edges are HSE06's at r²SCAN's lattice, with the valence edge raised as spin–orbit coupling raises r²SCAN's. The code is our DFT code, but for the channel's lattice and spin–orbit shift and the glass's ε∞, which are VASP's.", "check_against_measurements": {"summary": "This method failed its check, against internal photoemission from one group on 12 channels and photoemission from seven groups on silicon. Between channels, a change in the insulator's conduction edge over the channel's valence edge was 0.68 eV off (root mean square), where 0.5 was allowed and predicting no change gives 0.70. A change of insulator was 0.69 eV off for electrons, against 0.64, and 0.87 for holes, against 0.92. Without silica, both were about twice as far off as predicting no change. Against internal photoemission, the conduction edges of insulators other than silica lay 0.5 eV too low on silicon, on average, and 0.5 eV too high on germanium. Barriers for holes were 0.7 eV too high on average, and Al₂O₃'s and HfO₂'s on silicon 0.9 to 2.3 eV too high. Nine of the alloy channels weren't compared, SiGe among them. The channel's gap, which the barrier for electrons subtracts, is unchecked, as are the density, the permittivity and the bonds.", "properties": {}}, "caveats": ["The potential feels no long-range field, and it sets where the ions near the interface end up, and so the interface's dipole. Melting eight pairs again in r²SCAN moved their mean barriers by up to 0.7 eV, and the standard errors leave that out.", "A stack has a gap if r²SCAN gives it over 0.3 eV at its one k-point. The others are averaged in, and the mean is unsound if they are the majority.", "By our own rule, a cell is partly crystallised if its cations' strongest Bragg peak is over half a perfect crystal's. Glassy ones have 0.15 to 0.4 of it, and some lie between.", "The hybrid's gaps of these glasses can miss those of real films by about 2 eV either way. Silica's is 9.9 eV against a measured 8.9 (Afanas'ev and Stesmans, 2000)."], "against_photoemission": "This very pair wasn't compared. In the check's Al₂O₃ on Si, the insulator's conduction edge over the channel's valence edge is 1.37 eV below the median of 4 series of measurements (whose values span 0.6 eV), and the barrier for holes is 1.87 eV above the median of 6 series of measurements (whose values span 1.0 eV). In the check's AlN on Si, the insulator's conduction edge over the channel's valence edge is 1.70 eV below one group's measured value, and the barrier for holes is 0.53 eV below what follows from that group's gap of the insulator. Nitrogen moves the valence edge, and this design may miss by another amount.", "this_stack": {"electron_barrier_ev": null, "hole_barrier_ev": null, "r2scan_gap_at_one_k_point_ev": 0.469}, "mean_of_all_stacks": {"electron_barrier_ev": null, "hole_barrier_ev": null, "percent_with_a_gap": 60.0}, "partly_crystallised": false, "strongest_bragg_peak_of_the_cations": 0.197, "mean_atom_of_the_channel_faces": {"bonds_to_insulator_anions": 1.938, "bonds_to_insulator_cations": 0.25, "bonds_along_the_face": 0.0, "share_with_under_four_bonds": 0.062}, "largest_force_left_ev_angstrom": 0.085, "quench_ps": 13.8, "structure_from_learned_potential": {"lattice_angstrom": [[10.99, 0.0, 0.0], [0.0, 10.99, 0.0], [0.0, 0.0, 32.3]], "sites_fractional": [["Si", 0.0444, 0.0322, 0.4324], ["Si", 0.2341, 0.2546, 0.4296], ["Si", 0.9647, 0.4716, 0.4297], ["Si", 0.27, 0.7752, 0.4265], ["Si", 0.4833, 0.9595, 0.4341], ["Si", 0.7477, 0.269, 0.4252], ["Si", 0.535, 0.534, 0.4202], ["Si", 0.7397, 0.7425, 0.424], ["Ge", 0.1146, 0.3751, 0.3843], ["Si", 0.3819, 0.128, 0.3921], ["Ge", 0.1322, 0.8884, 0.3842], ["Si", 0.3729, 0.6293, 0.3845], ["Ge", 0.6202, 0.3755, 0.3795], ["Si", 0.8774, 0.1238, 0.3903], ["Ge", 0.6204, 0.8766, 0.3829], ["Si", 0.8873, 0.6321, 0.3865], ["Si", 0.9942, 0.2455, 0.3419], ["Ge", 0.2609, 0.0106, 0.3415], ["Si", 0.006, 0.7554, 0.3421], ["Ge", 0.2482, 0.5, 0.3418], ["Si", 0.4939, 0.2445, 0.3416], ["Ge", 0.7545, 0.0039, 0.3425], ["Si", 0.4979, 0.7488, 0.3402], ["Ge", 0.7578, 0.5074, 0.3407], ["Si", 0.1236, 0.1264, 0.2977], ["Si", 0.3764, 0.3736, 0.2977], ["Si", 0.1236, 0.6264, 0.2977], ["Si", 0.3764, 0.8736, 0.2977], ["Si", 0.6236, 0.1264, 0.2977], ["Si", 0.8764, 0.3736, 0.2977], ["Si", 0.6236, 0.6264, 0.2977], ["Si", 0.8764, 0.8736, 0.2977], ["Si", 0.9986, 0.0014, 0.2561], ["Si", 0.2514, 0.2486, 0.2561], ["Si", 0.9986, 0.5014, 0.2561], ["Si", 0.2514, 0.7486, 0.2561], ["Si", 0.4986, 0.0014, 0.2561], ["Si", 0.7514, 0.2486, 0.2561], ["Si", 0.4986, 0.5014, 0.2561], ["Si", 0.7514, 0.7486, 0.2561], ["Ge", 0.1236, 0.3736, 0.2136], ["Si", 0.3764, 0.1264, 0.2136], ["Ge", 0.1236, 0.8736, 0.2136], ["Si", 0.3764, 0.6264, 0.2136], ["Ge", 0.6236, 0.3736, 0.2136], ["Si", 0.8764, 0.1264, 0.2136], ["Ge", 0.6236, 0.8736, 0.2136], ["Si", 0.8764, 0.6264, 0.2136], ["Si", 0.9986, 0.2486, 0.1701], ["Ge", 0.2514, 0.0014, 0.1701], ["Si", 0.9986, 0.7486, 0.1701], ["Ge", 0.2514, 0.5014, 0.1701], ["Si", 0.4986, 0.2486, 0.1701], ["Ge", 0.7514, 0.0014, 0.1701], ["Si", 0.4986, 0.7486, 0.1701], ["Ge", 0.7514, 0.5014, 0.1701], ["Si", 0.1236, 0.1264, 0.1276], ["Si", 0.3764, 0.3736, 0.1276], ["Si", 0.1236, 0.6264, 0.1276], ["Si", 0.3764, 0.8736, 0.1276], ["Si", 0.6236, 0.1264, 0.1276], ["Si", 0.8764, 0.3736, 0.1276], ["Si", 0.6236, 0.6264, 0.1276], ["Si", 0.8764, 0.8736, 0.1276], ["Si", 0.0058, 0.9923, 0.0847], ["Si", 0.2563, 0.2497, 0.0878], ["Si", 0.9927, 0.5074, 0.0846], ["Si", 0.2525, 0.7504, 0.0857], ["Si", 0.5009, 0.9986, 0.0848], ["Si", 0.7539, 0.2477, 0.0873], ["Si", 0.4963, 0.4999, 0.0868], ["Si", 0.7508, 0.7498, 0.0833], ["Ge", 0.1235, 0.3704, 0.0477], ["Si", 0.391, 0.1411, 0.0453], ["Ge", 0.1351, 0.8692, 0.0389], ["Si", 0.3768, 0.6256, 0.0439], ["Ge", 0.6231, 0.3723, 0.0471], ["Si", 0.8814, 0.1237, 0.0462], ["Ge", 0.6188, 0.8688, 0.0386], ["Si", 0.8782, 0.6358, 0.0375], ["Si", 0.0123, 0.2382, 0.0055], ["Ge", 0.245, 0.0435, 0.0031], ["Si", 0.0292, 0.7319, 0.992], ["Ge", 0.2187, 0.5238, 0.0059], ["Si", 0.5352, 0.2365, 0.9992], ["Ge", 0.7389, 0.023, 0.001], ["Si", 0.4961, 0.7323, 0.996], ["Ge", 0.7195, 0.5151, 0.0013], ["O", 0.9122, 0.8448, 0.8764], ["N", 0.842, 0.3805, 0.4397], ["O", 0.1417, 0.4427, 0.8781], ["N", 0.5534, 0.7479, 0.5217], ["O", 0.4782, 0.982, 0.7709], ["Al", 0.7795, 0.4036, 0.7066], ["Al", 0.0028, 0.6145, 0.8017], ["Al", 0.0096, 0.764, 0.5854], ["N", 0.6797, 0.492, 0.7379], ["Al", 0.9045, 0.6639, 0.8785], ["Al", 0.1283, 0.8385, 0.5023], ["Al", 0.3723, 0.4431, 0.4994], ["N", 0.7238, 0.4521, 0.9497], ["O", 0.6529, 0.4601, 0.8792], ["N", 0.8431, 0.6344, 0.825], ["N", 0.6302, 0.7738, 0.7516], ["N", 0.2881, 0.239, 0.7778], ["Al", 0.4308, 0.7322, 0.662], ["Al", 0.6066, 0.3401, 0.5095], ["N", 0.0573, 0.5144, 0.663], ["Al", 0.0892, 0.8485, 0.9033], ["Al", 0.7689, 0.8505, 0.7259], ["O", 0.9036, 0.6654, 0.6086], ["Al", 0.8594, 0.0513, 0.7632], ["N", 0.4304, 0.7819, 0.6081], ["O", 0.0704, 0.693, 0.8848], ["N", 0.2786, 0.6678, 0.683], ["O", 0.3994, 0.7839, 0.9605], ["Al", 0.3753, 0.7628, 0.505], ["Al", 0.1428, 0.1425, 0.7969], ["N", 0.2222, 0.9586, 0.6341], ["Al", 0.5454, 0.2565, 0.6771], ["O", 0.2895, 0.5504, 0.9192], ["Al", 0.6896, 0.2567, 0.7684], ["N", 0.0615, 0.1814, 0.5909], ["Al", 0.3529, 0.696, 0.9135], ["Al", 0.6497, 0.8822, 0.5022], ["Al", 0.3196, 0.1031, 0.6485], ["N", 0.6322, 0.1316, 0.979], ["N", 0.163, 0.6959, 0.5947], ["N", 0.9053, 0.2685, 0.8898], ["Al", 0.2432, 0.5647, 0.5678], ["N", 0.5025, 0.6759, 0.888], ["O", 0.0176, 0.6432, 0.7477], ["Al", 0.0522, 0.5075, 0.718], ["N", 0.2666, 0.8325, 0.8902], ["N", 0.773, 0.7378, 0.6852], ["N", 0.8022, 0.3364, 0.808], ["N", 0.5461, 0.3552, 0.6266], ["O", 0.7035, 0.8425, 0.5994], ["Al", 0.6004, 0.8174, 0.8829], ["N", 0.9368, 0.5138, 0.9013], ["O", 0.9296, 0.4016, 0.7292], ["N", 0.2286, 0.0027, 0.8096], ["Al", 0.1667, 0.1307, 0.9332], ["N", 0.6738, 0.8659, 0.834], ["N", 0.8856, 0.8823, 0.7753], ["N", 0.7101, 0.4763, 0.517], ["Al", 0.2398, 0.8448, 0.6905], ["Al", 0.7858, 0.2061, 0.8485], ["O", 0.5936, 0.6323, 0.9749], ["O", 0.2942, 0.4987, 0.6152], ["Al", 0.6167, 0.6035, 0.4948], ["Al", 0.2784, 0.836, 0.5942], ["O", 0.404, 0.5101, 0.7585], ["N", 0.0009, 0.4866, 0.4823], ["O", 0.11, 0.756, 0.8067], ["Al", 0.6589, 0.6436, 0.7128], ["O", 0.7408, 0.7274, 0.9106], ["O", 0.9938, 0.7888, 0.5312], ["O", 0.5559, 0.3223, 0.7955], ["Al", 0.4997, 0.2654, 0.5797], ["N", 0.1142, 0.6095, 0.974], ["O", 0.5044, 0.4821, 0.4707], ["Al", 0.1925, 0.2687, 0.5802], ["N", 0.0272, 0.9498, 0.4761], ["Al", 0.7657, 0.7224, 0.6307], ["Al", 0.3823, 0.9281, 0.9219], ["N", 0.1118, 0.1371, 0.9861], ["O", 0.9414, 0.3305, 0.9757], ["Al", 0.0575, 0.0389, 0.6225], ["Al", 0.8401, 0.9088, 0.8312], ["O", 0.876, 0.0606, 0.8479], ["O", 0.182, 0.4249, 0.7411], ["N", 0.4884, 0.3112, 0.9562], ["N", 0.5255, 0.6011, 0.6781], ["O", 0.781, 0.0974, 0.6203], ["O", 0.2016, 0.729, 0.4702], ["Al", 0.1039, 0.561, 0.9148], ["Al", 0.7369, 0.4911, 0.8301], ["O", 0.3386, 0.4958, 0.8336], ["O", 0.4157, 0.3071, 0.8787], ["N", 0.1193, 0.9085, 0.7215], ["Al", 0.3779, 0.2242, 0.9281], ["Al", 0.2949, 0.4197, 0.8835], ["N", 0.5404, 0.9472, 0.9096], ["N", 0.3857, 0.8498, 0.453], ["Al", 0.8099, 0.1161, 0.6736], ["Al", 0.7987, 0.969, 0.589], ["N", 0.7708, 0.978, 0.5303], ["Al", 0.4505, 0.6266, 0.8333], ["Al", 0.8749, 0.3876, 0.9303], ["Al", 0.9515, 0.326, 0.7775], ["O", 0.2134, 0.1562, 0.6921], ["N", 0.8713, 0.2443, 0.5216], ["N", 0.7201, 0.1083, 0.7922], ["Al", 0.5281, 0.2475, 0.8455], ["N", 0.3847, 0.3638, 0.6914], ["Al", 0.1286, 0.4049, 0.4982], ["Al", 0.0396, 0.8135, 0.7584], ["Al", 0.0056, 0.3835, 0.8608], ["O", 0.775, 0.986, 0.9439], ["O", 0.3338, 0.5908, 0.5227], ["O", 0.7756, 0.8118, 0.4712], ["N", 0.3184, 0.0628, 0.9473], ["N", 0.6495, 0.2066, 0.8855], ["Al", 0.366, 0.0836, 0.7938], ["N", 0.6623, 0.6096, 0.599], ["O", 0.1802, 0.4115, 0.5507], ["O", 0.7922, 0.0069, 0.7133], ["Al", 0.2659, 0.2838, 0.7213], ["Al", 0.2459, 0.8424, 0.8266], ["Al", 0.08, 0.0713, 0.712], ["Al", 0.5983, 0.0052, 0.8081], ["O", 0.0247, 0.451, 0.808], ["Al", 0.3758, 0.3729, 0.6352], ["Al", 0.183, 0.5996, 0.6439], ["O", 0.4618, 0.3637, 0.5357], ["Al", 0.9281, 0.2662, 0.573], ["O", 0.2648, 0.8492, 0.5365], ["O", 0.4038, 0.8457, 0.7047], ["Al", 0.5569, 0.4763, 0.7728], ["N", 0.9879, 0.8217, 0.9526], ["O", 0.6195, 0.2108, 0.5468], ["N", 0.3371, 0.2307, 0.6038], ["Al", 0.7432, 0.1442, 0.5167], ["Al", 0.6383, 0.0721, 0.9235], ["O", 0.6696, 0.2345, 0.4705], ["Al", 0.9241, 0.5096, 0.6319], ["N", 0.7067, 0.2471, 0.7048], ["Al", 0.8945, 0.8914, 0.5015], ["Al", 0.2908, 0.4179, 0.7857], ["Al", 0.9938, 0.1351, 0.8734], ["O", 0.9587, 0.9177, 0.6011], ["Al", 0.6954, 0.7191, 0.8017], ["Al", 0.8453, 0.852, 0.9277], ["O", 0.4822, 0.1025, 0.8321], ["Al", 0.47, 0.8302, 0.7553], ["O", 0.2288, 0.2733, 0.9198], ["N", 0.5986, 0.5837, 0.8128], ["O", 0.7783, 0.4795, 0.6585], ["O", 0.0821, 0.0296, 0.9013], ["Al", 0.8601, 0.3949, 0.4968], ["Al", 0.3849, 0.5337, 0.704], ["Al", 0.6208, 0.344, 0.9198], ["N", 0.891, 0.4214, 0.5858], ["N", 0.0037, 0.1538, 0.7598], ["N", 0.2621, 0.349, 0.4721], ["O", 0.1381, 0.1457, 0.4443], ["Al", 0.6167, 0.5042, 0.6404], ["O", 0.9782, 0.0915, 0.6693], ["O", 0.4652, 0.1225, 0.669], ["Al", 0.6404, 0.5902, 0.9172], ["N", 0.6387, 0.6353, 0.4403], ["Al", 0.7625, 0.5093, 0.569], ["Al", 0.5708, 0.7463, 0.581], ["O", 0.0757, 0.2274, 0.8376], ["O", 0.5704, 0.9915, 0.4741], ["O", 0.386, 0.7615, 0.8041]]}, "structure_after_r2scan": {"lattice_angstrom": [[10.99, 0.0, 0.0], [0.0, 10.99, 0.0], [0.0, 0.0, 32.3]], "sites_fractional": [["Si", 0.0402, 0.0279, 0.4306], ["Si", 0.2306, 0.2492, 0.428], ["Si", 0.9621, 0.47, 0.4281], ["Si", 0.2692, 0.7734, 0.4243], ["Si", 0.4814, 0.9598, 0.4323], ["Si", 0.7457, 0.2673, 0.4234], ["Si", 0.5309, 0.5313, 0.4185], ["Si", 0.7353, 0.7393, 0.4223], ["Ge", 0.1129, 0.3731, 0.3834], ["Si", 0.3815, 0.127, 0.3922], ["Ge", 0.1298, 0.8866, 0.3829], ["Si", 0.3699, 0.6269, 0.3834], ["Ge", 0.6171, 0.3736, 0.3786], ["Si", 0.8744, 0.1209, 0.3901], ["Ge", 0.6181, 0.8755, 0.3819], ["Si", 0.8866, 0.6324, 0.3863], ["Si", 0.9921, 0.2435, 0.3413], ["Ge", 0.261, 0.0103, 0.3409], ["Si", 0.0045, 0.7538, 0.3411], ["Ge", 0.2468, 0.4981, 0.3406], ["Si", 0.4922, 0.2427, 0.3406], ["Ge", 0.7534, 0.0026, 0.3415], ["Si", 0.4964, 0.747, 0.3394], ["Ge", 0.7569, 0.5069, 0.3405], ["Si", 0.1236, 0.1264, 0.2977], ["Si", 0.3764, 0.3736, 0.2977], ["Si", 0.1236, 0.6264, 0.2977], ["Si", 0.3764, 0.8736, 0.2977], ["Si", 0.6236, 0.1264, 0.2977], ["Si", 0.8764, 0.3736, 0.2977], ["Si", 0.6236, 0.6264, 0.2977], ["Si", 0.8764, 0.8736, 0.2977], ["Si", 0.9986, 0.0014, 0.2561], ["Si", 0.2514, 0.2486, 0.2561], ["Si", 0.9986, 0.5014, 0.2561], ["Si", 0.2514, 0.7486, 0.2561], ["Si", 0.4986, 0.0014, 0.2561], ["Si", 0.7514, 0.2486, 0.2561], ["Si", 0.4986, 0.5014, 0.2561], ["Si", 0.7514, 0.7486, 0.2561], ["Ge", 0.1236, 0.3736, 0.2136], ["Si", 0.3764, 0.1264, 0.2136], ["Ge", 0.1236, 0.8736, 0.2136], ["Si", 0.3764, 0.6264, 0.2136], ["Ge", 0.6236, 0.3736, 0.2136], ["Si", 0.8764, 0.1264, 0.2136], ["Ge", 0.6236, 0.8736, 0.2136], ["Si", 0.8764, 0.6264, 0.2136], ["Si", 0.9986, 0.2486, 0.1701], ["Ge", 0.2514, 0.0014, 0.1701], ["Si", 0.9986, 0.7486, 0.1701], ["Ge", 0.2514, 0.5014, 0.1701], ["Si", 0.4986, 0.2486, 0.1701], ["Ge", 0.7514, 0.0014, 0.1701], ["Si", 0.4986, 0.7486, 0.1701], ["Ge", 0.7514, 0.5014, 0.1701], ["Si", 0.1236, 0.1264, 0.1276], ["Si", 0.3764, 0.3736, 0.1276], ["Si", 0.1236, 0.6264, 0.1276], ["Si", 0.3764, 0.8736, 0.1276], ["Si", 0.6236, 0.1264, 0.1276], ["Si", 0.8764, 0.3736, 0.1276], ["Si", 0.6236, 0.6264, 0.1276], ["Si", 0.8764, 0.8736, 0.1276], ["Si", 0.004, 0.9928, 0.0843], ["Si", 0.2552, 0.2507, 0.0875], ["Si", 0.9927, 0.5081, 0.0841], ["Si", 0.2507, 0.7514, 0.0856], ["Si", 0.4999, 0.9992, 0.0842], ["Si", 0.752, 0.2484, 0.087], ["Si", 0.4961, 0.4991, 0.0867], ["Si", 0.7491, 0.7499, 0.0828], ["Ge", 0.1199, 0.3668, 0.0466], ["Si", 0.3875, 0.1401, 0.0442], ["Ge", 0.1313, 0.8667, 0.0378], ["Si", 0.3742, 0.6241, 0.0439], ["Ge", 0.6185, 0.3691, 0.0459], ["Si", 0.8769, 0.1226, 0.0456], ["Ge", 0.6154, 0.8669, 0.0373], ["Si", 0.8758, 0.635, 0.0365], ["Si", 0.0074, 0.2343, 0.0045], ["Ge", 0.2406, 0.0413, 0.0029], ["Si", 0.0261, 0.7289, 0.9907], ["Ge", 0.2118, 0.5254, 0.0066], ["Si", 0.5296, 0.2351, 0.9974], ["Ge", 0.7341, 0.0226, 0.0001], ["Si", 0.4922, 0.7281, 0.9951], ["Ge", 0.7188, 0.51, 0.0006], ["O", 0.9066, 0.8395, 0.8751], ["N", 0.8397, 0.379, 0.4374], ["O", 0.1377, 0.4385, 0.8749], ["N", 0.5466, 0.7426, 0.5194], ["O", 0.472, 0.9753, 0.7692], ["Al", 0.7721, 0.3965, 0.7046], ["Al", 0.9953, 0.6077, 0.7998], ["Al", 0.0029, 0.7561, 0.5834], ["N", 0.6683, 0.4838, 0.7344], ["Al", 0.901, 0.6597, 0.8772], ["Al", 0.1234, 0.8317, 0.5004], ["Al", 0.3679, 0.4375, 0.4976], ["N", 0.7206, 0.4486, 0.9483], ["O", 0.6477, 0.4559, 0.8784], ["N", 0.837, 0.629, 0.8235], ["N", 0.624, 0.7663, 0.75], ["N", 0.2817, 0.2319, 0.7755], ["Al", 0.4241, 0.7271, 0.6601], ["Al", 0.6036, 0.3343, 0.5077], ["N", 0.0508, 0.5062, 0.661], ["Al", 0.085, 0.8439, 0.9024], ["Al", 0.7623, 0.8431, 0.7243], ["O", 0.896, 0.6579, 0.6063], ["Al", 0.8526, 0.0445, 0.7618], ["N", 0.4234, 0.7754, 0.6061], ["O", 0.0663, 0.689, 0.8835], ["N", 0.2721, 0.6612, 0.6808], ["O", 0.3952, 0.7791, 0.959], ["Al", 0.368, 0.7584, 0.5023], ["Al", 0.1363, 0.1365, 0.7947], ["N", 0.2153, 0.9521, 0.6315], ["Al", 0.5389, 0.2494, 0.675], ["O", 0.2839, 0.5473, 0.9165], ["Al", 0.6812, 0.2499, 0.767], ["N", 0.0553, 0.1725, 0.5882], ["Al", 0.3488, 0.6923, 0.912], ["Al", 0.6443, 0.8773, 0.5006], ["Al", 0.3127, 0.0949, 0.6464], ["N", 0.6282, 0.1308, 0.9773], ["N", 0.1566, 0.6883, 0.5927], ["N", 0.8988, 0.2642, 0.8875], ["Al", 0.2347, 0.5564, 0.5658], ["N", 0.4984, 0.6709, 0.8863], ["O", 0.0099, 0.6362, 0.7457], ["Al", 0.0447, 0.4996, 0.7164], ["N", 0.2625, 0.829, 0.8886], ["N", 0.7638, 0.7319, 0.683], ["N", 0.7936, 0.3306, 0.8059], ["N", 0.5399, 0.3487, 0.6242], ["O", 0.6964, 0.8338, 0.5967], ["Al", 0.5959, 0.8124, 0.8821], ["N", 0.9333, 0.5082, 0.899], ["O", 0.9217, 0.3935, 0.7273], ["N", 0.2214, 0.9963, 0.8074], ["Al", 0.1596, 0.1264, 0.9327], ["N", 0.6677, 0.8601, 0.8324], ["N", 0.8787, 0.8757, 0.7736], ["N", 0.7059, 0.4708, 0.5147], ["Al", 0.2325, 0.8357, 0.6895], ["Al", 0.7793, 0.2008, 0.8467], ["O", 0.5891, 0.6288, 0.9733], ["O", 0.2869, 0.4907, 0.613], ["Al", 0.6116, 0.5984, 0.4927], ["Al", 0.2715, 0.8291, 0.5923], ["O", 0.3982, 0.5019, 0.7559], ["N", 0.9975, 0.4834, 0.481], ["O", 0.1048, 0.7489, 0.8044], ["Al", 0.6503, 0.6373, 0.7108], ["O", 0.736, 0.7228, 0.9095], ["O", 0.9887, 0.7817, 0.5291], ["O", 0.548, 0.3157, 0.7941], ["Al", 0.4942, 0.2584, 0.5775], ["N", 0.1111, 0.6066, 0.9721], ["O", 0.498, 0.4808, 0.4685], ["Al", 0.1862, 0.2602, 0.5781], ["N", 0.0234, 0.9423, 0.4738], ["Al", 0.7582, 0.7144, 0.6286], ["Al", 0.3772, 0.9254, 0.9209], ["N", 0.1057, 0.1306, 0.9855], ["O", 0.9393, 0.3243, 0.9732], ["Al", 0.0511, 0.0311, 0.6205], ["Al", 0.8345, 0.9022, 0.83], ["O", 0.8705, 0.0552, 0.8457], ["O", 0.176, 0.418, 0.739], ["N", 0.483, 0.3085, 0.9539], ["N", 0.5175, 0.5954, 0.6756], ["O", 0.7718, 0.0876, 0.6189], ["O", 0.2033, 0.7254, 0.4684], ["Al", 0.1, 0.5554, 0.9128], ["Al", 0.7314, 0.4853, 0.8298], ["O", 0.3351, 0.4907, 0.831], ["O", 0.4048, 0.3003, 0.8765], ["N", 0.1098, 0.9007, 0.7187], ["Al", 0.3689, 0.2222, 0.927], ["Al", 0.2902, 0.4172, 0.8812], ["N", 0.5352, 0.9432, 0.908], ["N", 0.3836, 0.8491, 0.4504], ["Al", 0.8019, 0.1085, 0.672], ["Al", 0.7918, 0.9609, 0.5873], ["N", 0.7665, 0.9724, 0.5285], ["Al", 0.4466, 0.6219, 0.832], ["Al", 0.8714, 0.383, 0.9287], ["Al", 0.9436, 0.3185, 0.7759], ["O", 0.2061, 0.1499, 0.6896], ["N", 0.8665, 0.2389, 0.5189], ["N", 0.713, 0.102, 0.7902], ["Al", 0.5198, 0.2415, 0.8446], ["N", 0.3779, 0.3561, 0.6887], ["Al", 0.1235, 0.3981, 0.496], ["Al", 0.0327, 0.8073, 0.7568], ["Al", 0.0008, 0.3785, 0.859], ["O", 0.7695, 0.9816, 0.9431], ["O", 0.3268, 0.5831, 0.5212], ["O", 0.7707, 0.8075, 0.4693], ["N", 0.3123, 0.0599, 0.946], ["N", 0.6429, 0.202, 0.8838], ["Al", 0.3593, 0.0767, 0.7923], ["N", 0.6543, 0.602, 0.5967], ["O", 0.1717, 0.4031, 0.5488], ["O", 0.7853, 0.9994, 0.7117], ["Al", 0.2588, 0.2768, 0.7191], ["Al", 0.2398, 0.8366, 0.8251], ["Al", 0.0724, 0.0641, 0.7098], ["Al", 0.5917, 0.9992, 0.8068], ["O", 0.0163, 0.4445, 0.8056], ["Al", 0.3693, 0.3648, 0.6327], ["Al", 0.176, 0.5921, 0.6421], ["O", 0.4589, 0.3579, 0.5334], ["Al", 0.9228, 0.2596, 0.5706], ["O", 0.2591, 0.8443, 0.5346], ["O", 0.3966, 0.8386, 0.7033], ["Al", 0.5503, 0.4692, 0.7713], ["N", 0.9841, 0.8166, 0.9508], ["O", 0.6142, 0.2038, 0.5445], ["N", 0.332, 0.2227, 0.6008], ["Al", 0.7383, 0.1377, 0.5146], ["Al", 0.6326, 0.0682, 0.9225], ["O", 0.6667, 0.2321, 0.4682], ["Al", 0.9174, 0.5026, 0.6301], ["N", 0.7001, 0.2396, 0.7025], ["Al", 0.8903, 0.8862, 0.4998], ["Al", 0.2855, 0.4113, 0.7837], ["Al", 0.9877, 0.1306, 0.8716], ["O", 0.9521, 0.9099, 0.599], ["Al", 0.6893, 0.7131, 0.8005], ["Al", 0.8405, 0.8475, 0.9268], ["O", 0.4754, 0.097, 0.8302], ["Al", 0.4638, 0.8232, 0.754], ["O", 0.2194, 0.2697, 0.9191], ["N", 0.5938, 0.5767, 0.8109], ["O", 0.7712, 0.4725, 0.6563], ["O", 0.0761, 0.0262, 0.8999], ["Al", 0.8569, 0.3907, 0.4947], ["Al", 0.3784, 0.5263, 0.7017], ["Al", 0.6174, 0.3391, 0.9189], ["N", 0.8847, 0.4142, 0.5838], ["N", 0.9967, 0.1465, 0.7573], ["N", 0.2583, 0.343, 0.4704], ["O", 0.1338, 0.1411, 0.4425], ["Al", 0.6091, 0.4978, 0.6388], ["O", 0.9708, 0.0843, 0.667], ["O", 0.4589, 0.1158, 0.6661], ["Al", 0.6353, 0.5856, 0.9169], ["N", 0.6355, 0.631, 0.4381], ["Al", 0.7545, 0.4998, 0.5675], ["Al", 0.5628, 0.7387, 0.5789], ["O", 0.0679, 0.2221, 0.8348], ["O", 0.5682, 0.989, 0.4727], ["O", 0.3803, 0.7552, 0.8023]]}, "definitions": "The barrier for holes is the channel's valence edge less the insulator's, and that for electrons is the insulator's conduction edge less the channel's. By our own rule, the glass's valence edge passes over one filled level for every 20 anions, which in oxides usually puts it 0.2 to 0.7 eV under the highest, and with nitrogen can put it further. Its conduction edge passes over up to as many empty levels that are spread over fewer than ten atoms.", "notes_on_the_results": {"why_null": "On silicon, melts by this potential put the conduction edges of Al₂O₃, AlN and ZrO₂ 0.9 to 1.7 eV below those from internal photoemission. Si₃Ge wasn't compared, but its faces are mostly silicon, so its barriers are left null too where the cations are mostly Al or mostly Zr."}, "run_times": ["r²SCAN and HSE06 on the channel's crystal in our DFT code (8 atoms): 120 s on 16 vCPUs (Intel Xeon).", "melt, quench and vibrations of the glass with PET-MAD, 6 runs (132 atoms): 2,852 to 2,933 s each on 4 vCPUs (AMD EPYC).", "r²SCAN relaxation of the glass in our DFT code, 6 runs (132 atoms): 133 to 817 s each on 16 vCPUs (AMD EPYC, Intel Xeon).", "levels of the glass in our DFT code, once with HSE06 and twice with dielectric-dependent PBE0, 6 runs (132 atoms): 118 to 254 s each on 16 vCPUs (AMD EPYC, Intel Xeon).", "melt and quench of the insulator on the channel with PET-MAD, 10 runs (257 atoms): 1,150 to 2,511 s each on 16 vCPUs (AMD EPYC).", "r²SCAN relaxation of the stack in our DFT code, 10 runs (257 atoms): 114 to 395 s each on 16 vCPUs (AMD EPYC, Intel Xeon)."]}